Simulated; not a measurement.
{"formula": "Be", "space_group": "P6_3/mmc", "property": "the elastic constants, and the bulk, shear and Young's moduli", "method": {"name": "small strains, starting from the crystal as relaxed in r²SCAN", "program": "our DFT code", "run_in": "r²SCAN", "as_run": ["Our DFT code strained the relaxed crystal, in r²SCAN."], "in_general": "The cell is strained slightly along each independent direction, its atoms are relaxed, and the elastic constants are read from the stresses, in the ground state's own method and magnetic order. The moduli are Hill's means for a dense polycrystal at 0 K. They say how a perfect crystal gives at first, and nothing of when it yields or breaks. Our DFT code, VASP or ABINIT gives the forces and stresses, and our own scripts fit the constants to them. Outside our DFT code they also relax the atoms, and they correct VASP's stress for its cutoff."}, "notes": ["Our DFT code strained the relaxed crystal, in r²SCAN."], "structure": {"cell": {"a": 2.261, "c": 3.571}, "sites": [["Be", "2c", "1/3", "2/3", 0.25]], "relaxed_in": "r²SCAN", "starting_structure": "a measured one from the Crystallography Open Database"}, "values": {"bulk_modulus_in_GPa": 125, "shear_modulus_in_GPa": 168, "Young's_modulus_in_GPa": 348}, "notes_on_the_results": {"notes": ["Elastic constants in GPa (atoms relaxed under strains of about 2%, x along a and y in the plane of a and b): C₁₁ = 330, C₁₂ = 27.5, C₁₃ = 2.9, C₃₃ = 401, C₄₄ = 174.", "A polycrystal, by Hill's mean: bulk modulus 125 GPa, shear modulus 168 GPa, Young's modulus 348 GPa, Poisson's ratio 0.04."]}, "run_times": {"this_calculation": ["Our DFT code, r²SCAN relaxation in a fixed cell for the elastic constants, 4 runs (2 atoms, 29,808 k-points): from 2 s (1 step) to 26 s (3 steps) on 16 vCPUs, summing to 52 s."]}}